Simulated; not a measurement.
{"material": "amorphous SiO₂/largely crystalline HfO₂ with an oxide layer of 75% Pm and 25% W", "family": "dipole layers between amorphous silica and largely crystalline hafnia", "design": {"dopant": "W", "codopant": "Pm", "share": 75}, "added_cations_1e14_per_cm2": {"Pm": 5.44, "W": 1.81}, "method": "Learned potentials made this structure. NEP89 quenched the two films, and PET-MAD relaxed them, and then, with every mass set to 25 u, melted the middle of the stack at 5000 K, held it at 3200 K for 4.5 ps, cooled it to 1400 K in 9 ps and then to 100 K, and relaxed it. r²SCAN in our DFT code at 500 eV (PAW, Γ point, dipole correction) then relaxed it for up to 12 steps, towards 0.12 eV/Å. Atoms tagged 0 stayed where the potentials put them, and those tagged 2 moved as one body. The undoped stacks' and crystalline oxides' values were calculated beforehand in our DFT code, with the same PAW files. A threshold shift is the vacuum step of a blank, which is the same stack with a layer of HfO₂, less this stack's. The learned potential is poor for open 4f shells, so it melted La in place of Pm, and only the DFT relaxation tells the two apart. There Pm is trivalent, with its 4f electrons held in the core, so their levels are left out of the gap.", "check_against_measurements": "This method missed its check: for six elements, differences between mean shifts were 0.32 V off, where 0.25 was allowed and predicting no change gives 0.44. That supports a large change's direction, and not its size. The other quantities are unchecked. No measured shift was compared for Pm. No measured shift was compared for W.", "limits": "There is no silicon channel, gate metal or fixed charge, and the layer was put at the interface by hand. The potentials have no explicit long-range electrostatics. PET-MAD's energies favour large dipoles more than r²SCAN's do, so it probably exaggerates differences between layers. The slab's free faces can set its gap. The melt's height is fixed by an assumed volume for each oxide, which the added thickness mostly repeats.", "note": "This is one small glass. Its step scatters from glass to glass by 0.6 to 1.2 V, depending on the layer, so only the mean of many is a prediction. A state's shares are as our DFT code divides it among the atoms, and another division would give other shares.", "caution": "Some of these results are doubtful; see the notes after them.", "zero_of_the_shifts": "The blank only adds HfO₂ to HfO₂, which should shift nothing, yet its vacuum step lies 0.26 ± 0.05 V from that of the stack with no layer, for an unknown cause. So the zero of these shifts is unsure by about that much, and those from the blank were mostly more negative than the measured ones.", "threshold_shift_of_all_cells_V": {"mean": -0.418, "standard_error": 0.075, "cells": 128, "mean_from_the_stack_with_no_layer": -0.153}, "r2SCAN": {"vacuum_step_hafnia_less_silica_eV": -0.144, "slab_gap_eV": 3.294, "highest_filled_state_shares": {"O": 0.95, "Si": 0.0, "Hf": 0.04, "Pm": 0.0, "W": 0.0}, "lowest_empty_state_shares": {"O": 0.42, "Si": 0.0, "Hf": 0.02, "Pm": 0.04, "W": 0.52}, "threshold_shift_V": -0.652, "largest_force_left_eV_per_angstrom": 1.054, "dopants": {"Pm": {"effective_coordination_number": 5.42, "oxygen_bond_angstrom": 2.365, "share_of_its_oxygens_on_Si": 0.52, "share_of_its_oxygens_on_Hf": 0.33}, "W": {"effective_coordination_number": 4.57, "oxygen_bond_angstrom": 1.829, "share_of_its_oxygens_on_Si": 0.0, "share_of_its_oxygens_on_Hf": 0.5}}, "Si_O_Si_bridges": 42, "oxygens_on_one_Si": 12, "O_O_bonds": 0}, "structure_from_the_learned_potentials": {"cell_angstrom": [10.5, 10.5, 30.0], "elements": "O Si O O Si O O O Si O O O Si Si O O Si O O Si Si Si O O O O O O O Si Si O O Si O Si Si O Si O O O O O O O Si O O Si O Si O Si O Si O O O Si O O O Si O O Si Si O O O O O O Hf O O Hf O Hf O Hf O O Hf O O O O O O Hf O O Hf Hf O O Hf O Hf O O O O O O Hf Hf Hf O Hf O Hf Hf O Hf O O O O Hf O O O Hf Hf O O Hf O O O Hf O O Hf O O O Hf O O O O O O O O O O Pm Pm O Pm W O O O Pm Pm W O O O O Pm", "tags": "11101001111001111000000001101101110011010000100011111010011010010000101122212222121121212211212111112211211111222112112211221221122212111222122111111111111111111111111", "positions_angstrom": [[0.956, 3.303, 12.332], [9.364, 9.634, 16.907], [5.968, 6.157, 9.253], [5.727, 4.44, 7.527], [2.05, 7.893, 11.932], [9.86, 3.636, 6.127], [4.069, 10.345, 7.865], [6.057, 8.565, 12.764], [0.858, 1.666, 12.123], [6.932, 3.92, 9.935], [4.905, 0.581, 11.975], [3.89, 1.062, 5.523], [5.192, 7.603, 6.311], [5.595, 1.867, 11.167], [0.8, 5.01, 10.302], [3.182, 5.837, 9.432], [1.588, 6.214, 9.516], [2.062, 2.992, 5.876], [9.553, 6.292, 6.285], [6.739, 4.906, 8.684], [4.602, 10.347, 6.32], [10.162, 10.208, 6.753], [0.714, 2.523, 8.063], [4.682, 3.587, 5.439], [3.867, 2.398, 7.782], [8.77, 7.409, 13.41], [2.396, 1.229, 12.48], [0.279, 1.008, 5.955], [8.884, 2.251, 9.359], [8.444, 8.636, 9.638], [3.622, 2.554, 6.162], [1.471, 7.566, 10.43], [7.336, 5.424, 15.836], [5.978, 7.588, 11.46], [6.201, 0.14, 6.488], [4.479, 6.776, 9.155], [10.325, 7.004, 13.681], [9.053, 3.94, 11.423], [4.22, 1.172, 8.807], [3.169, 0.786, 10.011], [7.399, 4.626, 5.551], [4.439, 8.884, 5.613], [8.222, 4.952, 7.998], [5.248, 6.187, 5.516], [5.608, 1.448, 9.575], [1.017, 6.368, 7.992], [5.783, 4.693, 5.934], [9.318, 7.638, 8.62], [9.464, 9.594, 15.28], [0.089, 4.488, 11.657], [2.851, 6.645, 12.495], [3.346, 0.3, 11.545], [0.523, 1.482, 10.54], [8.778, 4.847, 6.451], [7.388, 7.819, 10.623], [7.301, 9.563, 6.99], [8.658, 9.953, 6.212], [10.446, 0.83, 13.131], [6.501, 5.583, 18.218], [10.303, 7.266, 7.376], [9.264, 9.496, 10.704], [10.142, 0.188, 8.307], [4.367, 7.405, 7.681], [8.076, 2.974, 10.528], [7.586, 9.566, 8.593], [0.325, 8.695, 6.722], [10.347, 1.604, 9.074], [0.586, 2.57, 6.448], [10.416, 5.641, 12.749], [6.732, 8.081, 6.588], [0.78, 8.189, 12.997], [4.688, 7.824, 10.417], [8.82, 9.384, 22.547], [5.32, 6.661, 22.746], [1.821, 8.135, 24.132], [7.146, 5.948, 20.929], [3.562, 1.74, 24.556], [0.067, 0.299, 23.026], [5.314, 4.132, 22.549], [0.067, 5.548, 23.033], [2.214, 7.82, 18.871], [5.322, 8.134, 24.136], [3.578, 6.059, 20.883], [0.261, 8.114, 20.45], [7.068, 0.297, 23.033], [4.048, 6.216, 17.771], [7.066, 1.737, 24.561], [5.253, 8.157, 19.273], [0.07, 9.43, 24.499], [1.818, 6.661, 22.744], [4.946, 4.073, 19.626], [9.065, 4.157, 20.171], [1.817, 1.411, 22.74], [3.089, 8.696, 15.784], [8.814, 2.884, 24.137], [0.872, 9.383, 18.911], [2.724, 10.134, 18.239], [5.153, 9.968, 17.358], [3.884, 1.076, 17.538], [6.963, 0.551, 14.226], [1.815, 2.883, 24.133], [7.074, 9.431, 24.509], [8.585, 3.138, 14.263], [0.764, 0.309, 20.332], [3.57, 6.991, 24.556], [3.479, 0.917, 15.63], [3.623, 1.411, 20.945], [5.452, 2.277, 20.726], [6.579, 9.9, 19.041], [2.97, 4.395, 17.81], [0.067, 1.736, 24.557], [3.568, 5.548, 23.031], [8.819, 6.661, 22.745], [3.855, 8.314, 17.702], [1.735, 1.97, 20.36], [8.817, 1.414, 22.743], [1.682, 6.547, 20.377], [0.208, 0.099, 17.264], [3.572, 9.433, 24.507], [0.072, 6.988, 24.56], [0.082, 2.982, 20.407], [8.905, 7.304, 20.594], [5.326, 9.382, 22.551], [5.318, 1.41, 22.747], [8.689, 3.733, 18.183], [8.821, 8.135, 24.133], [7.067, 5.546, 23.034], [7.273, 3.181, 20.233], [1.768, 4.503, 16.383], [3.567, 0.297, 23.03], [7.058, 4.179, 24.51], [1.824, 9.382, 22.546], [5.545, 1.685, 18.694], [5.314, 2.885, 24.135], [9.99, 8.32, 17.701], [6.608, 0.537, 20.753], [5.407, 6.133, 19.892], [8.809, 4.134, 22.552], [7.072, 6.987, 24.561], [1.815, 4.132, 22.55], [6.674, 3.505, 18.242], [0.06, 4.179, 24.506], [3.563, 4.182, 24.507], [5.572, 7.644, 16.376], [9.13, 6.025, 19.126], [4.709, 3.147, 11.453], [7.838, 8.68, 19.847], [4.922, 4.024, 16.861], [2.888, 9.3, 11.958], [7.968, 10.128, 17.558], [5.905, 3.304, 13.972], [1.368, 10.217, 15.165], [3.905, 4.697, 12.859], [5.9, 6.043, 12.044], [7.562, 5.383, 13.486], [7.124, 2.277, 14.741], [1.531, 5.185, 18.961], [10.455, 5.621, 21.059], [2.611, 2.443, 18.524], [10.22, 5.538, 17.132], [5.056, 9.445, 14.8], [5.632, 5.802, 16.396], [7.224, 1.972, 11.525], [4.968, 5.678, 14.715], [6.957, 2.326, 16.495], [0.115, 6.682, 15.183], [8.592, 9.704, 12.858]]}, "structure_after_r2SCAN": {"cell_angstrom": [10.5, 10.5, 30.0], "elements": "O Si O O Si O O O Si O O O Si Si O O Si O O Si Si Si O O O O O O O Si Si O O Si O Si Si O Si O O O O O O O Si O O Si O Si O Si O Si O O O Si O O O Si O O Si Si O O O O O O Hf O O Hf O Hf O Hf O O Hf O O O O O O Hf O O Hf Hf O O Hf O Hf O O O O O O Hf Hf Hf O Hf O Hf Hf O Hf O O O O Hf O O O Hf Hf O O Hf O O O Hf O O Hf O O O Hf O O O O O O O O O O Pm Pm O Pm W O O O Pm Pm W O O O O Pm", "tags": "11101001111001111000000001101101110011010000100011111010011010010000101122212222121121212211212111112211211111222112112211221221122212111222122111111111111111111111111", "positions_angstrom": [[1.0, 3.36, 12.298], [9.577, 10.016, 16.684], [5.945, 6.132, 9.251], [5.727, 4.44, 7.527], [2.087, 7.92, 11.838], [9.86, 3.636, 6.127], [4.069, 10.345, 7.865], [6.228, 8.807, 12.545], [0.843, 1.736, 12.09], [6.942, 3.943, 9.941], [4.866, 0.678, 11.999], [3.89, 1.062, 5.523], [5.192, 7.603, 6.311], [5.558, 1.96, 11.16], [0.849, 5.041, 10.245], [3.202, 5.83, 9.406], [1.627, 6.253, 9.491], [2.062, 2.992, 5.876], [9.553, 6.292, 6.285], [6.739, 4.906, 8.684], [4.602, 10.347, 6.32], [10.162, 10.208, 6.753], [0.714, 2.523, 8.063], [4.682, 3.587, 5.439], [3.867, 2.398, 7.782], [8.848, 7.518, 13.339], [2.334, 1.177, 12.466], [0.279, 1.008, 5.955], [8.858, 2.209, 9.323], [8.453, 8.636, 9.639], [3.622, 2.554, 6.162], [1.522, 7.657, 10.313], [7.431, 5.75, 15.119], [6.022, 7.7, 11.379], [6.201, 0.14, 6.488], [4.479, 6.776, 9.155], [10.398, 7.109, 13.587], [9.126, 3.975, 11.279], [4.22, 1.172, 8.807], [3.151, 0.804, 9.994], [7.399, 4.626, 5.551], [4.439, 8.884, 5.613], [8.222, 4.952, 7.998], [5.248, 6.187, 5.516], [5.599, 1.459, 9.588], [1.017, 6.368, 7.992], [5.783, 4.693, 5.934], [9.318, 7.638, 8.62], [9.729, 9.661, 15.1], [0.153, 4.534, 11.593], [2.766, 6.576, 12.315], [3.336, 0.32, 11.519], [0.534, 1.527, 10.518], [8.778, 4.847, 6.451], [7.447, 7.668, 10.526], [7.301, 9.563, 6.99], [8.658, 9.953, 6.212], [10.397, 0.946, 13.087], [6.815, 5.998, 17.663], [10.303, 7.266, 7.376], [9.201, 9.532, 10.72], [10.142, 0.188, 8.307], [4.367, 7.405, 7.681], [8.093, 2.98, 10.484], [7.586, 9.566, 8.593], [0.325, 8.695, 6.722], [10.347, 1.604, 9.074], [0.586, 2.57, 6.448], [10.366, 5.734, 12.612], [6.732, 8.081, 6.588], [0.815, 8.281, 12.851], [4.726, 7.9, 10.34], [9.188, 9.783, 21.918], [5.688, 7.061, 22.117], [2.189, 8.535, 23.502], [7.582, 6.262, 20.273], [3.93, 2.139, 23.926], [0.435, 0.698, 22.396], [5.681, 4.531, 21.92], [0.435, 5.947, 22.403], [2.44, 8.251, 18.344], [5.69, 8.534, 23.507], [3.907, 6.437, 20.286], [0.641, 8.507, 20.072], [7.436, 0.697, 22.404], [4.355, 6.626, 17.308], [7.434, 2.136, 23.932], [5.421, 8.572, 18.769], [0.438, 9.83, 23.87], [2.186, 7.06, 22.115], [5.22, 4.493, 19.065], [9.309, 4.574, 19.609], [2.185, 1.811, 22.11], [3.236, 9.03, 15.324], [9.182, 3.283, 23.507], [1.181, 9.875, 18.624], [2.987, 10.549, 17.785], [5.371, 10.369, 16.819], [4.122, 1.474, 17.056], [7.141, 0.762, 13.923], [2.182, 3.282, 23.504], [7.441, 9.83, 23.88], [8.835, 3.392, 13.901], [1.015, 0.833, 19.994], [3.938, 7.39, 23.926], [3.674, 1.25, 15.15], [3.962, 1.717, 20.358], [5.75, 2.693, 20.179], [6.78, 10.29, 18.582], [3.434, 4.703, 17.35], [0.434, 2.136, 23.928], [3.936, 5.947, 22.401], [9.187, 7.061, 22.116], [4.067, 8.709, 17.213], [2.049, 2.498, 19.99], [9.185, 1.814, 22.114], [2.007, 6.919, 19.785], [0.48, 0.444, 16.876], [3.94, 9.833, 23.878], [0.439, 7.388, 23.931], [0.397, 3.457, 19.623], [9.296, 7.711, 19.747], [5.693, 9.781, 21.921], [5.686, 1.81, 22.118], [8.938, 4.002, 17.584], [9.189, 8.534, 23.504], [7.435, 5.946, 22.405], [7.544, 3.568, 19.665], [2.287, 4.47, 15.855], [3.935, 0.697, 22.4], [7.426, 4.579, 23.881], [2.192, 9.782, 21.917], [5.8, 2.061, 18.178], [5.682, 3.285, 23.506], [10.04, 8.902, 17.807], [6.969, 0.972, 20.201], [5.759, 6.578, 19.36], [9.176, 4.533, 21.923], [7.44, 7.387, 23.932], [2.182, 4.532, 21.921], [6.926, 3.865, 17.692], [0.428, 4.579, 23.877], [3.931, 4.582, 23.878], [5.883, 8.101, 15.818], [9.549, 6.3, 18.394], [4.63, 3.21, 11.398], [7.87, 8.947, 19.414], [5.298, 4.342, 16.407], [2.995, 9.293, 11.916], [8.185, 10.639, 17.179], [6.14, 3.655, 13.619], [1.556, 10.508, 14.876], [4.012, 4.832, 12.865], [5.843, 6.2, 12.04], [7.802, 5.504, 12.95], [7.348, 2.537, 14.305], [1.909, 5.588, 18.312], [10.782, 5.999, 20.416], [2.954, 2.84, 18.146], [10.732, 5.251, 16.687], [5.162, 9.89, 14.407], [5.892, 6.275, 15.922], [7.205, 2.056, 11.518], [4.674, 6.051, 14.601], [7.213, 2.573, 16.036], [0.303, 6.736, 15.038], [8.702, 9.752, 12.906]]}, "notes_on_the_results": {"known_limit": "Where our DFT code holds a lanthanide's 4f shell in the core, it uses pslibrary's PAW files with an added f projector. That projector was set by agreement with VASP, so a repeat in VASP isn't wholly independent. "}, "run_times": ["melt and quench of 2 cells with the learned potential PET-MAD, 64 runs (167 atoms): 3,200 to 5,192 s each on 4 vCPUs (AMD EPYC, Intel Xeon).", "r²SCAN relaxation in our DFT code, 128 runs (167 atoms): 168 to 844 s each on 16 vCPUs (AMD EPYC, Intel Xeon).", "HSE06 single point in our DFT code, 4 runs (167 atoms): 476 to 1,114 s each on 16 vCPUs (AMD EPYC, Intel Xeon)."]}